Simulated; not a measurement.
{"series": "Wet etching by water, with 3 further water molecules: Si(NH₂)₃ bound to N", "what_changes": "the group that leaves", "about": "These values are gathered from the members' own records, and the series may have further members that aren't given here. A pair of members is compared in the methods that have both. The methods disagree on it if two put it in opposite orders, each by more than any stated margin, and it's otherwise too close to tell if one is within that margin. Signs are counted likewise. A percentage is null where the mean size is within the margin. Agreement between methods doesn't show that they're right.", "quantities": [{"quantity": "the free-energy barrier at 25 °C, in kJ/mol, as the largest rise from the separate reactants, their complex or an intermediate", "methods_and_checks": ["Each cluster is a free molecule, whose name gives the bond that breaks after a dash, or as atoms 1 and 2 of its SMILES, and one step's rate isn't a film's etch rate. The functionals' values are def2-TZVPD single points by PySCF 2.15.1, in SMD water unless another continuum is named, on B3LYP-D4's structures, which a learned potential proposed, and with B3LYP-D4's vibrations. Any CCSD(T) is Psi4 1.11's DLPNO, with MP2's correction to the basis limit and ωB97M-V's solvation. The separate reactants are the cluster alone, and the etchant with its waters, each at 1 mol/L but for water, which is pure. Every method's barrier is along the path whose top is the lowest found by ωB97M-V, though it may start from a minimum beside that path, and every method's highest free energy is on that same path, which needn't be the lowest by the other methods. These calculations missed their check against measurements. ωB97M-V's barriers are 13 kJ/mol (17%) off on average for molecules in water, and order 49 of 53 clearly different pairs rightly, but its differences are about as far off as the measured ones are large. Against films' etch rates it's 27 kJ/mol (30%) off for Si, Ge and their compounds, and 44 (54%) too low for metals' oxides. It orders only 24 of 35 clear pairs of films rightly, and wrongly makes nitride faster than silica in dilute HF, and Ge slower than Si in H₂O₂."]}, {"quantity": "the path's highest free energy above the separate reactants at 25 °C, in kJ/mol", "methods_and_checks": ["Each cluster is a free molecule, whose name gives the bond that breaks after a dash, or as atoms 1 and 2 of its SMILES, and one step's rate isn't a film's etch rate. The functionals' values are def2-TZVPD single points by PySCF 2.15.1, in SMD water unless another continuum is named, on B3LYP-D4's structures, which a learned potential proposed, and with B3LYP-D4's vibrations. Any CCSD(T) is Psi4 1.11's DLPNO, with MP2's correction to the basis limit and ωB97M-V's solvation. The separate reactants are the cluster alone, and the etchant with its waters, each at 1 mol/L but for water, which is pure. Every method's barrier is along the path whose top is the lowest found by ωB97M-V, though it may start from a minimum beside that path, and every method's highest free energy is on that same path, which needn't be the lowest by the other methods. These calculations missed their check against measurements. ωB97M-V's barriers are 13 kJ/mol (17%) off on average for molecules in water, and order 49 of 53 clearly different pairs rightly, but its differences are about as far off as the measured ones are large. Against films' etch rates it's 27 kJ/mol (30%) off for Si, Ge and their compounds, and 44 (54%) too low for metals' oxides. It orders only 24 of 35 clear pairs of films rightly, and wrongly makes nitride faster than silica in dilute HF, and Ge slower than Si in H₂O₂."], "members": [{"member": "Si(NH₂)₃–NH₂", "ωB97M-V": 74.8, "PBE0-D3(BJ)": 69.7, "r²SCAN-D4": 62.8, "LC-ωPBE-D3(BJ)": 72.1, "CCSD(T)": 83.5, "ωB97M-V in C-PCM": 78.3}, {"member": "Si(NH₂)₃–NHSiH₃", "ωB97M-V": 77.1, "PBE0-D3(BJ)": 71.1, "r²SCAN-D4": 64.7, "LC-ωPBE-D3(BJ)": 73.9, "CCSD(T)": 85.9, "ωB97M-V in C-PCM": 80.5}, {"member": "Si(NH₂)₃–N(SiH₃)₂", "ωB97M-V": 83.7, "PBE0-D3(BJ)": 77.0, "r²SCAN-D4": 71.5, "LC-ωPBE-D3(BJ)": 80.1, "CCSD(T)": 92.5, "ωB97M-V in C-PCM": 88.6}, {"member": "Si(NH₂)₃–NHSi(NH₂)₃", "ωB97M-V": 72.1, "PBE0-D3(BJ)": 64.1, "r²SCAN-D4": 60.0, "LC-ωPBE-D3(BJ)": 69.0, "ωB97M-V in C-PCM": 76.1}, {"member": "Si(NH₂)₃–NHSi(OH)₃", "ωB97M-V": 46.8, "PBE0-D3(BJ)": 46.3, "r²SCAN-D4": 39.5, "LC-ωPBE-D3(BJ)": 46.1, "ωB97M-V in C-PCM": 51.3}, {"member": "Si(NH₂)₃–NHSiF₃", "ωB97M-V": 82.4, "PBE0-D3(BJ)": 78.1, "r²SCAN-D4": 70.2, "LC-ωPBE-D3(BJ)": 79.9, "ωB97M-V in C-PCM": 87.5}, {"member": "Si(NH₂)₃–NHSi(CH₃)₃", "ωB97M-V": 78.3, "PBE0-D3(BJ)": 72.2, "r²SCAN-D4": 66.3, "LC-ωPBE-D3(BJ)": 75.3, "ωB97M-V in C-PCM": 86.4}, {"member": "Si(NH₂)₃–NHCH₃", "ωB97M-V": 63.3, "PBE0-D3(BJ)": 60.5, "r²SCAN-D4": 53.3, "LC-ωPBE-D3(BJ)": 60.6, "CCSD(T)": 70.5, "ωB97M-V in C-PCM": 72.7}, {"member": "Si(NH₂)₃–N(CH₃)₂", "ωB97M-V": 52.5, "PBE0-D3(BJ)": 55.2, "r²SCAN-D4": 44.5, "LC-ωPBE-D3(BJ)": 50.9, "ωB97M-V in C-PCM": 65.8}, {"member": "Si(NH₂)₃–N(CH₃)SiH₃", "ωB97M-V": 83.4, "PBE0-D3(BJ)": 77.2, "r²SCAN-D4": 71.0, "LC-ωPBE-D3(BJ)": 80.6, "ωB97M-V in C-PCM": 90.4}, {"member": "Si(NH₂)₃–NHBH₂", "ωB97M-V": 78.4, "PBE0-D3(BJ)": 71.6, "r²SCAN-D4": 65.0, "LC-ωPBE-D3(BJ)": 75.1, "CCSD(T)": 87.1, "ωB97M-V in C-PCM": 88.2}], "agreement": {"margin": 4.0, "all methods": {"on_each_member's_sign": {"agree": 11, "disagree": 0}, "on_each_pair's_order": {"agree": 38, "disagree": 0, "too_close_to_tell": 17}}, "PBE0-D3(BJ) against ωB97M-V": {"on_each_member's_sign": {"agree": 11, "disagree": 0}, "on_each_pair's_order": {"agree": 43, "disagree": 0, "too_close_to_tell": 12}, "mean_difference": -4.53, "mean_absolute_difference_as_percent_of_the_mean_size": 7.0, "mean_absolute_difference_in_changes_between_members_as_percent_of_their_mean_size": 25.0}, "r²SCAN-D4 against ωB97M-V": {"on_each_member's_sign": {"agree": 11, "disagree": 0}, "on_each_pair's_order": {"agree": 43, "disagree": 0, "too_close_to_tell": 12}, "mean_difference": -11.3, "mean_absolute_difference_as_percent_of_the_mean_size": 15.6, "mean_absolute_difference_in_changes_between_members_as_percent_of_their_mean_size": 14.7}, "LC-ωPBE-D3(BJ) against ωB97M-V": {"on_each_member's_sign": {"agree": 11, "disagree": 0}, "on_each_pair's_order": {"agree": 44, "disagree": 0, "too_close_to_tell": 11}, "mean_difference": -2.65, "mean_absolute_difference_as_percent_of_the_mean_size": 3.7, "mean_absolute_difference_in_changes_between_members_as_percent_of_their_mean_size": 6.4}, "ωB97M-V in C-PCM against ωB97M-V": {"on_each_member's_sign": {"agree": 11, "disagree": 0}, "on_each_pair's_order": {"agree": 38, "disagree": 0, "too_close_to_tell": 17}, "mean_difference": 6.64, "mean_absolute_difference_as_percent_of_the_mean_size": 9.2, "mean_absolute_difference_in_changes_between_members_as_percent_of_their_mean_size": 26.3}, "CCSD(T) against ωB97M-V": {"on_each_member's_sign": {"agree": 5, "disagree": 0}, "on_each_pair's_order": {"agree": 7, "disagree": 0, "too_close_to_tell": 3}, "mean_difference": 8.44, "mean_absolute_difference_as_percent_of_the_mean_size": 11.2, "mean_absolute_difference_in_changes_between_members_as_percent_of_their_mean_size": 7.4}}}, {"quantity": "the free energy of the whole reaction with the neutral reagent, between separate molecules with no explicit water at 25 °C, in kJ/mol", "methods_and_checks": ["Each cluster is a free molecule, whose name gives the bond that breaks after a dash, or as atoms 1 and 2 of its SMILES, and one step's rate isn't a film's etch rate. The functionals' values are def2-TZVPD single points by PySCF 2.15.1, in SMD water unless another continuum is named, on B3LYP-D4's structures, which a learned potential proposed, and with B3LYP-D4's vibrations. Any CCSD(T) is Psi4 1.11's DLPNO, with MP2's correction to the basis limit and ωB97M-V's solvation. The separate reactants are the cluster alone, and the etchant with its waters, each at 1 mol/L but for water, which is pure.", "Against eight measured equilibria, ωB97M-V's net reactions are 28 kJ/mol (109%) too favourable for the four in which HF replaces a borate's OH, and 6 (47%) off on average for the rest."], "members": [{"member": "Si(NH₂)₃–NH₂", "ωB97M-V": -51.2, "PBE0-D3(BJ)": -48.8, "r²SCAN-D4": -53.6, "LC-ωPBE-D3(BJ)": -48.7, "CCSD(T)": -50.5, "ωB97M-V in C-PCM": -54.9}, {"member": "Si(NH₂)₃–NHSiH₃", "ωB97M-V": -40.0, "PBE0-D3(BJ)": -36.6, "r²SCAN-D4": -42.0, "LC-ωPBE-D3(BJ)": -35.9, "CCSD(T)": -38.2, "ωB97M-V in C-PCM": -43.5}, {"member": "Si(NH₂)₃–N(SiH₃)₂", "ωB97M-V": -39.8, "PBE0-D3(BJ)": -35.9, "r²SCAN-D4": -43.0, "LC-ωPBE-D3(BJ)": -33.3, "CCSD(T)": -39.8, "ωB97M-V in C-PCM": -43.4}, {"member": "Si(NH₂)₃–NHSi(NH₂)₃", "ωB97M-V": -43.6, "PBE0-D3(BJ)": -40.4, "r²SCAN-D4": -46.1, "LC-ωPBE-D3(BJ)": -39.2, "CCSD(T)": -43.1, "ωB97M-V in C-PCM": -48.2}, {"member": "Si(NH₂)₃–NHSi(OH)₃", "ωB97M-V": -39.5, "PBE0-D3(BJ)": -31.8, "r²SCAN-D4": -38.0, "LC-ωPBE-D3(BJ)": -33.9, "CCSD(T)": -38.3, "ωB97M-V in C-PCM": -43.8}, {"member": "Si(NH₂)₃–NHSiF₃", "ωB97M-V": -38.8, "PBE0-D3(BJ)": -36.0, "r²SCAN-D4": -40.6, "LC-ωPBE-D3(BJ)": -35.6, "CCSD(T)": -38.8, "ωB97M-V in C-PCM": -42.6}, {"member": "Si(NH₂)₃–NHSi(CH₃)₃", "ωB97M-V": -42.0, "PBE0-D3(BJ)": -38.6, "r²SCAN-D4": -45.1, "LC-ωPBE-D3(BJ)": -37.1, "CCSD(T)": -41.1, "ωB97M-V in C-PCM": -47.4}, {"member": "Si(NH₂)₃–NHCH₃", "ωB97M-V": -56.9, "PBE0-D3(BJ)": -54.3, "r²SCAN-D4": -59.4, "LC-ωPBE-D3(BJ)": -53.8, "CCSD(T)": -56.0, "ωB97M-V in C-PCM": -55.1}, {"member": "Si(NH₂)₃–N(CH₃)₂", "ωB97M-V": -68.4, "PBE0-D3(BJ)": -65.8, "r²SCAN-D4": -71.7, "LC-ωPBE-D3(BJ)": -64.7, "CCSD(T)": -67.2, "ωB97M-V in C-PCM": -61.1}, {"member": "Si(NH₂)₃–N(CH₃)SiH₃", "ωB97M-V": -48.8, "PBE0-D3(BJ)": -46.4, "r²SCAN-D4": -52.4, "LC-ωPBE-D3(BJ)": -44.5, "CCSD(T)": -47.5, "ωB97M-V in C-PCM": -50.6}, {"member": "Si(NH₂)₃–NHBH₂", "ωB97M-V": -57.4, "PBE0-D3(BJ)": -55.0, "r²SCAN-D4": -60.0, "LC-ωPBE-D3(BJ)": -55.7, "CCSD(T)": -55.4, "ωB97M-V in C-PCM": -61.0}], "agreement": {"margin": 4.0, "all methods": {"on_each_member's_sign": {"agree": 11, "disagree": 0}, "on_each_pair's_order": {"agree": 35, "disagree": 0, "too_close_to_tell": 20}}, "PBE0-D3(BJ) against ωB97M-V": {"on_each_member's_sign": {"agree": 11, "disagree": 0}, "on_each_pair's_order": {"agree": 40, "disagree": 0, "too_close_to_tell": 15}, "mean_difference": 3.35, "mean_absolute_difference_as_percent_of_the_mean_size": 7.0, "mean_absolute_difference_in_changes_between_members_as_percent_of_their_mean_size": 12.6}, "r²SCAN-D4 against ωB97M-V": {"on_each_member's_sign": {"agree": 11, "disagree": 0}, "on_each_pair's_order": {"agree": 40, "disagree": 0, "too_close_to_tell": 15}, "mean_difference": -2.32, "mean_absolute_difference_as_percent_of_the_mean_size": 5.4, "mean_absolute_difference_in_changes_between_members_as_percent_of_their_mean_size": 12.2}, "LC-ωPBE-D3(BJ) against ωB97M-V": {"on_each_member's_sign": {"agree": 11, "disagree": 0}, "on_each_pair's_order": {"agree": 39, "disagree": 0, "too_close_to_tell": 16}, "mean_difference": 4.0, "mean_absolute_difference_as_percent_of_the_mean_size": 8.4, "mean_absolute_difference_in_changes_between_members_as_percent_of_their_mean_size": 14.9}, "CCSD(T) against ωB97M-V": {"on_each_member's_sign": {"agree": 11, "disagree": 0}, "on_each_pair's_order": {"agree": 40, "disagree": 0, "too_close_to_tell": 15}, "mean_difference": 0.955, "mean_absolute_difference_as_percent_of_the_mean_size": 2.0, "mean_absolute_difference_in_changes_between_members_as_percent_of_their_mean_size": 7.0}, "ωB97M-V in C-PCM against ωB97M-V": {"on_each_member's_sign": {"agree": 11, "disagree": 0}, "on_each_pair's_order": {"agree": 36, "disagree": 0, "too_close_to_tell": 19}, "mean_difference": -2.29, "mean_absolute_difference_as_percent_of_the_mean_size": 8.2, "mean_absolute_difference_in_changes_between_members_as_percent_of_their_mean_size": 32.4}}}]}